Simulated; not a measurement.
{"subject": "A step of wet etching: the Si–Si bond of Si(SiH₃)₂(OH)–SiH₃, attacked in water by HO₂⁻, as an oxidant, with 1 further water molecule", "context": "The cluster is a free molecule that stands for one site of silicon, with no lattice to hold it. The etchant is met in the SC-1 clean. Clusters and etchants are crossed systematically, so this needn't be a workable etch, and one step's rate isn't a film's etch rate.", "cluster_smiles": "O[Si:1]([SiH3])([SiH3])[SiH3:2]", "etchant_smiles": "[O-:3][OH:4]", "numbered_atoms": "1 is the centre, 2 leaves it, and 3 or an atom like it attacks, and parts from 4. Protons on N, O, S and halogens are free to move, so the names are of the starting forms.", "total_charge": -1, "method": {"search": "A learned potential (OrbMol-v2), with a correction for the solvent that we fitted to DFT, searched at random for the complexes, intermediates and saddles, with protons passing directly or by way of the other molecules. It kept only paths on which the named etchant breaks the named bond, though a water may bind the centre too, and which leave the cluster's other bonds whole. So an attack by another of the molecules, on another bond or on a capping group may be faster. Most of that search ran on a quicker network that we taught to copy the potential, which then refined the lowest. All structures are closed shells, so no path by way of radicals, or of the solid's own electrons and holes, was searched.", "structures_and_vibrations": "B3LYP-D4 in PySCF, in a C-PCM continuum of water with SMD's radii (but at least 2 Å for metals), then converged the lowest candidates, followed each saddle downhill to both its ends by relaxations in short steps, and gave the vibrations, by differences of its forces. Its basis is def2-SVP on H to F, and def2-TZVP on heavier atoms without the main groups' f functions, with diffuse functions on N, chalcogens and halogens. Every structure, vibration and energy here is from DFT or beyond. ", "energies": "Final energies are single points by PySCF, in the def2-TZVPD basis with density fitting, in SMD's continuum of water at 25 °C, with SMD18's radii for Br and I and at least 2 Å for each metal. Elements past Kr have def2's scalar-relativistic core potentials, and there is no other relativity, no spin–orbit coupling and no counterpoise correction. The second continuum is C-PCM, with 1.2 times the van der Waals radii (1.32 Å for H, and at least 2.4 Å for metals) and no surface tensions. The values in a vacuum are on the same structures. There most ions with two or more negative charges don't bind their last electrons, which only the basis holds in. CCSD(T) is a composite estimate of its basis limit in a vacuum, with ωB97M-V's solvation energy added: Hartree–Fock in quadruple zeta, MP2's correlation extrapolated from triple and quadruple zeta (both by PySCF), and Psi4's DLPNO-CCSD(T) less its local MP2 in triple zeta, with its normal cut-offs, but for a tight one on pairs and looser ones on triples. The bases are jun-cc-pV(n+d)Z for H, B to F and Al to Cl, cc-pwCVnZ for the d block, and aug-cc-pwCVnZ less its highest diffuse shell for the heavier p block, with core potentials from Cu on. The d block's outer cores and the heavier p block's d shells are correlated, and other cores are frozen. On 14 small reactions of ours, the local approximation was 0.014 eV (0.6% of their mean size) from canonical CCSD(T) on average, and at most 0.04 eV (3%), and bound every complex a little too weakly.", "charges_and_bond_orders": "Charges, Wiberg's bond orders (both in intrinsic atomic orbitals) and frontier levels are ωB97M-V's in SMD. Atoms are numbered by their lines in that point's own structure, and angles are in degrees.", "free_energies": "A free energy adds to each method's energy the zero-point and thermal terms of a rigid rotor and harmonic oscillator, with Grimme's free-rotor entropy for soft modes, at 1 mol/L. Each state is the lowest arrangement that was found for it, with no symmetry number or entropy of conformers, so values are for one bond. Changes of conformer and of hydrogen bonds, the moves of protons away from an intermediate's centre or within the reactants' and products' complexes, and a metal's uptake of water are all taken to be fast.", "barriers_and_rates": "The barrier is the largest rise in free energy along the path, from the separate reactants, their complex, or any intermediate that is reached before that rise's top. B3LYP-D4, with estimated thermal terms, judges which minima off the path are so reached. But where such a minimum seemed deep enough to raise the barrier, and its way in lay within about 30 kJ/mol of that top, ωB97M-V at 25 °C settles it for all methods. Every method's barrier is along the path that is lowest by ωB97M-V, which needn't be its own lowest. Rates are Eyring's, with no tunnelling or recrossing. The continuum is that of pure water at 25 °C at every temperature, which is a rough stand-in for a hot or concentrated bath, and its own entropy is counted in the energy. Bringing molecules together costs a gas's entropy here, so a barrier from the separate reactants probably grows too fast with temperature, by roughly 15 kJ/mol in 100 K, and these rates give no reliable activation energy."}, "known_errors": "These calculations missed their check against measurements, in every method. On 31 measured rates of molecules in water, ωB97M-V's barriers are 13 kJ/mol (17%) off on average, which is over a hundredfold in rate. It orders 49 of 53 clearly different pairs of molecules' rates rightly, but its differences are about as far off as the measured ones are large. Against 19 etch rates of Si, Ge and their compounds, each taken as one site's barrier, it's 27 kJ/mol (30%) off, and orders only 16 of 21 clear pairs rightly, so it doesn't predict selectivities. Its 22 activation energies are 30 kJ/mol (51%) too low on average. No molecule tested an oxidation, fluoride's attack on Si, or any bond of Si or Ge but Si–O, and nothing tested HfO₂, ZrO₂, a low-k film or any III–V compound but AlN. For Si–Si and Si–H bonds, ωB97M-V's barriers are 4 kJ/mol (5%) off on average against five etch rates of silicon, in baths with no oxidant. The continuum alone hydrates a small ion too weakly, so with few waters the separate reactants lie too high, by tens of kJ/mol where there are none, and the levels above them are too low. The barrier can still be much higher, with so little water to carry a proton or hydrate the group that leaves. In our oxidations by peroxides, ωB97M-V is on average 14 kJ/mol (about 12% of the barrier) above CCSD(T) at 100 highest saddles whose O–O is over 1.7 Å, by up to 49, but on average level with it at 292 shorter ones. So a barrier with a long O–O is probably too high, and its choice between two mechanisms with unlike O–O lengths is unreliable. The products' complex is the lowest oxidised form that was found, which may lie further steps beyond the last saddle. In our own tests, three new searches in place of the one, with an earlier and less thorough way of following them up, moved 102 barriers by 4 kJ/mol (6%) on average, 13 of them by over 10, and by at most 26. Converging and vibrating the structures again in a triple-zeta basis on every atom moved 21 smaller cases' barriers by 1.2 kJ/mol (1.4%) on average, and by at most 4. The forces leave out the grid's response. Adding it, on a finer grid, moved 34 structures' free energies by 0.3 kJ/mol on average (0.4% of a typical barrier), and by at most 3.", "separate_reactants": {"about": "The zero of every level is the cluster alone at 1 mol/L, and the etchant together with its waters at 1 mol/L, each in the continuum.", "cluster": {"centre": "Si2", "centre's_charge": 0.52, "centre's_neighbours": [{"atoms": "Si2–Si5", "group": "SiH₃, which leaves", "length_ang": 2.355, "bond_order": 0.95, "charge": 0.36}, {"atoms": "Si2–O1", "group": "OH", "length_ang": 1.682, "bond_order": 0.74, "charge": -0.9, "hydrogen_bonds_accepted": 0, "angle_from_the_leaving_atom": 111}, {"atoms": "Si2–Si3", "group": "SiH₃", "length_ang": 2.348, "bond_order": 0.97, "charge": 0.39, "angle_from_the_leaving_atom": 110}, {"atoms": "Si2–Si4", "group": "SiH₃", "length_ang": 2.355, "bond_order": 0.95, "charge": 0.36, "angle_from_the_leaving_atom": 109}], "highest_filled_eV": -9.275, "lowest_empty_eV": 0.667}, "etchant_with_its_waters": {"molecules": "HO₂⁻ + H₂O", "highest_filled_eV": -8.452}}, "mechanism": "oxidation in several steps", "lowest_path_found": [{"point": "the reactants' complex", "molecules": "Si₄H₉O⁻ + H₂O₂ + H₂O", "free_energy_at_25_C_kJ_per_mol": {"ωB97M-V": -11.2, "PBE0-D3(BJ)": -16.4, "r²SCAN-D4": -22.0, "LC-ωPBE-D3(BJ)": -7.8, "CCSD(T)": -14.1, "ωB97M-V in C-PCM": -25.2}, "energy_without_thermal_terms_by_ωB97M-V_kJ_per_mol": -70.6, "centre": "Si2", "centre's_charge": 0.59, "centre's_neighbours": [{"atoms": "Si2–Si5", "group": "SiH₃, which leaves", "length_ang": 2.364, "bond_order": 0.92, "charge": 0.29}, {"atoms": "Si2–O1", "group": "O", "length_ang": 1.618, "bond_order": 0.91, "charge": -1.06, "hydrogen_bonds_accepted": 2, "angle_from_the_leaving_atom": 113}, {"atoms": "Si2–Si3", "group": "SiH₃", "length_ang": 2.36, "bond_order": 0.93, "charge": 0.32, "angle_from_the_leaving_atom": 105}, {"atoms": "Si2–Si4", "group": "SiH₃", "length_ang": 2.361, "bond_order": 0.93, "charge": 0.32, "angle_from_the_leaving_atom": 105}]}, {"point": "saddle 1", "what": "Between the two ends of its descents, Si2–O6 forms.", "unstable_mode_per_cm": "47i", "that_mode_mostly_changes": ["Si2–O6"], "free_energy_at_25_C_kJ_per_mol": {"ωB97M-V": 12.6, "PBE0-D3(BJ)": 17.5, "r²SCAN-D4": 10.0, "LC-ωPBE-D3(BJ)": 20.9, "CCSD(T)": 16.8, "ωB97M-V in C-PCM": -3.7}, "energy_without_thermal_terms_by_ωB97M-V_kJ_per_mol": -44.7, "centre": "Si2", "centre's_charge": 0.59, "centre's_neighbours": [{"atoms": "Si2–Si5", "group": "SiH₃, which leaves", "length_ang": 2.346, "bond_order": 0.94, "charge": 0.35}, {"atoms": "Si2–O1", "group": "OH", "length_ang": 1.679, "bond_order": 0.74, "charge": -0.92, "hydrogen_bonds_accepted": 0, "angle_from_the_leaving_atom": 116}, {"atoms": "Si2–Si3", "group": "SiH₃", "length_ang": 2.341, "bond_order": 0.94, "charge": 0.36, "angle_from_the_leaving_atom": 112}, {"atoms": "Si2–Si4", "group": "SiH₃", "length_ang": 2.368, "bond_order": 0.91, "charge": 0.3, "angle_from_the_leaving_atom": 105}, {"atoms": "Si2–O6", "group": "O(O)", "length_ang": 2.49, "bond_order": 0.12, "charge": -0.59, "hydrogen_bonds_accepted": 1, "angle_from_the_leaving_atom": 75}], "other_imaginary_modes_counted_as_real_per_cm": ["26i"]}, {"point": "intermediate 1", "what": "an adduct", "molecules": "Si₄H₁₁O₃⁻ + H₂O", "free_energy_at_25_C_kJ_per_mol": {"ωB97M-V": -9.9, "PBE0-D3(BJ)": 0.8, "r²SCAN-D4": -8.3, "LC-ωPBE-D3(BJ)": 1.4, "CCSD(T)": -4.3, "ωB97M-V in C-PCM": -24.1}, "energy_without_thermal_terms_by_ωB97M-V_kJ_per_mol": -67.3, "centre": "Si2", "centre's_charge": 0.6, "centre's_neighbours": [{"atoms": "Si2–Si5", "group": "SiH₃, which leaves", "length_ang": 2.355, "bond_order": 0.94, "charge": 0.35}, {"atoms": "Si2–O1", "group": "OH", "length_ang": 1.816, "bond_order": 0.5, "charge": -0.97, "hydrogen_bonds_accepted": 0, "angle_from_the_leaving_atom": 88}, {"atoms": "Si2–Si3", "group": "SiH₃", "length_ang": 2.367, "bond_order": 0.91, "charge": 0.33, "angle_from_the_leaving_atom": 121}, {"atoms": "Si2–Si4", "group": "SiH₃", "length_ang": 2.358, "bond_order": 0.93, "charge": 0.33, "angle_from_the_leaving_atom": 118}, {"atoms": "Si2–O6", "group": "O(O)", "length_ang": 1.913, "bond_order": 0.41, "charge": -0.55, "hydrogen_bonds_accepted": 1, "angle_from_the_leaving_atom": 92}]}, {"point": "saddle 2", "what": "Between the two ends of its descents, Si5–O6 forms, Si2–Si5 breaks, O6–O7 breaks and H20 moves from O1 to O7.", "unstable_mode_per_cm": "25i", "that_mode_mostly_changes": ["Si5–O6", "O6–O7"], "free_energy_at_25_C_kJ_per_mol": {"ωB97M-V": 2.8, "PBE0-D3(BJ)": 1.8, "r²SCAN-D4": -16.3, "LC-ωPBE-D3(BJ)": 21.8, "CCSD(T)": 1.6, "ωB97M-V in C-PCM": -16.9}, "energy_without_thermal_terms_by_ωB97M-V_kJ_per_mol": -55.5, "centre": "Si2", "centre's_charge": 0.78, "centre's_neighbours": [{"atoms": "Si2–Si5", "group": "SiH₃, which leaves", "length_ang": 2.469, "bond_order": 0.72, "charge": 0.24}, {"atoms": "Si2–O1", "group": "OH", "length_ang": 1.743, "bond_order": 0.58, "charge": -0.91, "hydrogen_bonds_accepted": 1, "angle_from_the_leaving_atom": 156}, {"atoms": "Si2–Si3", "group": "SiH₃", "length_ang": 2.352, "bond_order": 0.92, "charge": 0.29, "angle_from_the_leaving_atom": 96}, {"atoms": "Si2–Si4", "group": "SiH₃", "length_ang": 2.393, "bond_order": 0.86, "charge": 0.25, "angle_from_the_leaving_atom": 91}, {"atoms": "Si2–O6", "group": "O(O)", "length_ang": 1.777, "bond_order": 0.56, "charge": -0.57, "hydrogen_bonds_accepted": 0, "angle_from_the_leaving_atom": 73}], "other_changing_bonds": [{"atoms": "Si5–O6", "length_ang": 2.579, "bond_order": 0.11}, {"atoms": "O6–O7", "length_ang": 1.532, "bond_order": 0.9}]}, {"point": "the products' complex", "molecules": "Si₄H₉O₂⁻ + 2 H₂O", "free_energy_at_25_C_kJ_per_mol": {"ωB97M-V": -538.6, "PBE0-D3(BJ)": -515.1, "r²SCAN-D4": -530.9, "LC-ωPBE-D3(BJ)": -525.2, "CCSD(T)": -548.8, "ωB97M-V in C-PCM": -550.8}, "energy_without_thermal_terms_by_ωB97M-V_kJ_per_mol": -592.6, "centre": "Si2", "centre's_charge": 1.08, "centre's_neighbours": [{"atoms": "Si2–Si5", "group": "SiH₃(O), which leaves", "length_ang": 3.1, "bond_order": 0, "charge": 1.03}, {"atoms": "Si2–O1", "group": "O(Si)", "length_ang": 1.681, "bond_order": 0.65, "charge": -1.02, "hydrogen_bonds_accepted": 0}, {"atoms": "Si2–Si3", "group": "SiH₃", "length_ang": 2.363, "bond_order": 0.9, "charge": 0.29}, {"atoms": "Si2–Si4", "group": "SiH₃", "length_ang": 2.363, "bond_order": 0.9, "charge": 0.29}, {"atoms": "Si2–O6", "group": "O", "length_ang": 1.599, "bond_order": 0.98, "charge": -1.06, "hydrogen_bonds_accepted": 2}]}], "barrier": {"at_25_C_kJ_per_mol": {"ωB97M-V": 23.8, "PBE0-D3(BJ)": 33.8, "r²SCAN-D4": 32.0, "LC-ωPBE-D3(BJ)": 29.6, "CCSD(T)": 31.0, "ωB97M-V in C-PCM": 21.5}, "range_over_the_methods_kJ_per_mol": 12.3, "that_range_as_percent_of_ωB97M-V's_barrier": 52, "by_ωB97M-V_it_runs": "from the reactants' complex to saddle 1", "its_parts_by_ωB97M-V_kJ_per_mol": {"energy_in_a_vacuum": 18.4, "the_continuum": 7.5, "zero_point_energy": -3.5, "thermal_enthalpy": -0.9, "minus_T_times_entropy": 2.3}, "the_same_rise_by_the_structures'_B3LYP-D4_kJ_per_mol": 33.6}, "rates": [{"celsius": 25, "barrier_by_ωB97M-V_kJ_per_mol": 23.8, "log10_of_the_rate_per_second_with_1_mol_per_L_of_etchant": {"ωB97M-V": 8.6, "PBE0-D3(BJ)": 6.9, "r²SCAN-D4": 7.2, "LC-ωPBE-D3(BJ)": 7.6, "CCSD(T)": 7.4, "ωB97M-V in C-PCM": 9.0}, "log10_of_the_dilute_rate_constant_from_the_separate_reactants_by_ωB97M-V_L_per_mol_s": "so high that the reactants' meeting would limit it"}, {"celsius": 80, "barrier_by_ωB97M-V_kJ_per_mol": 24.0, "log10_of_the_rate_per_second_with_1_mol_per_L_of_etchant": {"ωB97M-V": 9.3, "PBE0-D3(BJ)": 7.8, "r²SCAN-D4": 8.1, "LC-ωPBE-D3(BJ)": 8.2, "CCSD(T)": 8.2, "ωB97M-V in C-PCM": 9.6}}], "another_path": {"mechanism": "oxidation in several steps", "points": ["the reactants' complex", {"point": "saddle 3", "what": "Between the two ends of its descents, Si5–O7 forms.", "unstable_mode_per_cm": "52i", "that_mode_mostly_changes": ["Si5–O7"], "free_energy_at_25_C_kJ_per_mol": {"ωB97M-V": 26.2, "PBE0-D3(BJ)": 25.7, "r²SCAN-D4": 17.1, "LC-ωPBE-D3(BJ)": 30.9, "CCSD(T)": 29.8, "ωB97M-V in C-PCM": 15.8}, "energy_without_thermal_terms_by_ωB97M-V_kJ_per_mol": -35.5, "centre": "Si2", "centre's_charge": 0.51, "centre's_neighbours": [{"atoms": "Si2–Si5", "group": "SiH₃, which leaves", "length_ang": 2.352, "bond_order": 0.95, "charge": 0.37}, {"atoms": "Si2–O1", "group": "OH", "length_ang": 1.673, "bond_order": 0.75, "charge": -0.91, "hydrogen_bonds_accepted": 1, "angle_from_the_leaving_atom": 116}, {"atoms": "Si2–Si3", "group": "SiH₃", "length_ang": 2.356, "bond_order": 0.95, "charge": 0.35, "angle_from_the_leaving_atom": 107}, {"atoms": "Si2–Si4", "group": "SiH₃", "length_ang": 2.348, "bond_order": 0.97, "charge": 0.38, "angle_from_the_leaving_atom": 108}], "other_changing_bonds": [{"atoms": "Si5–O7", "length_ang": 2.877, "bond_order": 0.06}]}, {"point": "intermediate 2", "what": "an intermediate with the bond whole", "molecules": "Si₄H₁₁O₃⁻ + H₂O", "free_energy_at_25_C_kJ_per_mol": {"ωB97M-V": -2.6, "PBE0-D3(BJ)": -0.2, "r²SCAN-D4": -8.2, "LC-ωPBE-D3(BJ)": 6.3, "CCSD(T)": 2.3, "ωB97M-V in C-PCM": -21.7}, "energy_without_thermal_terms_by_ωB97M-V_kJ_per_mol": -63.7, "centre": "Si2", "centre's_charge": 0.47, "centre's_neighbours": [{"atoms": "Si2–Si5", "group": "SiH₃(O), which leaves", "length_ang": 2.345, "bond_order": 0.92, "charge": 0.51}, {"atoms": "Si2–O1", "group": "OH", "length_ang": 1.684, "bond_order": 0.72, "charge": -0.93, "hydrogen_bonds_accepted": 0, "angle_from_the_leaving_atom": 119}, {"atoms": "Si2–Si3", "group": "SiH₃", "length_ang": 2.36, "bond_order": 0.94, "charge": 0.33, "angle_from_the_leaving_atom": 106}, {"atoms": "Si2–Si4", "group": "SiH₃", "length_ang": 2.349, "bond_order": 0.97, "charge": 0.36, "angle_from_the_leaving_atom": 109}]}, {"point": "saddle 4", "what": "Between the two ends of its descents, Si2–O7 forms and Si5–O7 breaks.", "unstable_mode_per_cm": "45i", "that_mode_mostly_changes": ["Si5–O7", "Si2–O7"], "free_energy_at_25_C_kJ_per_mol": {"ωB97M-V": 13.2, "PBE0-D3(BJ)": 18.5, "r²SCAN-D4": 11.8, "LC-ωPBE-D3(BJ)": 21.2, "CCSD(T)": 18.9, "ωB97M-V in C-PCM": -2.8}, "energy_without_thermal_terms_by_ωB97M-V_kJ_per_mol": -44.9, "centre": "Si2", "centre's_charge": 0.49, "centre's_neighbours": [{"atoms": "Si2–Si5", "group": "SiH₃(O), which leaves", "length_ang": 2.326, "bond_order": 0.95, "charge": 0.49}, {"atoms": "Si2–O1", "group": "OH", "length_ang": 1.699, "bond_order": 0.69, "charge": -0.92, "hydrogen_bonds_accepted": 0, "angle_from_the_leaving_atom": 110}, {"atoms": "Si2–Si3", "group": "SiH₃", "length_ang": 2.355, "bond_order": 0.95, "charge": 0.35, "angle_from_the_leaving_atom": 110}, {"atoms": "Si2–Si4", "group": "SiH₃", "length_ang": 2.355, "bond_order": 0.95, "charge": 0.35, "angle_from_the_leaving_atom": 113}, {"atoms": "Si2–O7", "group": "O(O)(Si)", "length_ang": 2.775, "bond_order": 0.08, "charge": -0.56, "hydrogen_bonds_accepted": 1, "angle_from_the_leaving_atom": 48}], "other_changing_bonds": [{"atoms": "Si5–O7", "length_ang": 2.122, "bond_order": 0.24}]}, "intermediate 1", "saddle 2", "the products' complex"], "barrier_at_25_C_kJ_per_mol": {"ωB97M-V": 37.3, "PBE0-D3(BJ)": 42.1, "r²SCAN-D4": 39.1, "LC-ωPBE-D3(BJ)": 38.7, "CCSD(T)": 43.9, "ωB97M-V in C-PCM": 41.0}}, "net_reaction": {"about": "That bond's reaction with the neutral reagent, between separate molecules in the continuum with no explicit water, each at 1 mol/L but for water, which is pure. The path's own products may differ from these, as by taking up water. Against eight measured equilibria, ωB97M-V's net reactions are 28 kJ/mol (109%) too favourable for the four in which HF replaces a borate's OH, and 6 (47%) off on average for the rest.", "smiles": "OO + O[Si]([SiH3])([SiH3])[SiH3] >> O + O[Si]([SiH3])([SiH3])O[SiH3]", "free_energy_at_25_C_kJ_per_mol": {"ωB97M-V": -517.2, "PBE0-D3(BJ)": -489.3, "r²SCAN-D4": -503.6, "LC-ωPBE-D3(BJ)": -505.8, "CCSD(T)": -525.8, "ωB97M-V in C-PCM": -519.5}, "energy_without_thermal_terms_by_ωB97M-V_kJ_per_mol": -532.8}, "other_saddles_or_held_points": {"about": "These are the structures' own B3LYP-D4 energies, with no thermal terms, above the reactants' complex. None is on the paths above.", "list": [{"between": ["the products' complex", "intermediate 2"], "is_a_saddle": true, "energy_kJ_per_mol": 47.9, "changing_bonds_ang": ["Si–Si 2.45", "Si–O 2.60", "O–O 1.68"]}]}, "starts_in_the_search": 9613, "doubts": ["Some of these results are doubtful; see the notes after them."], "series": ["Si–SiH₃, with OH or SiH₃ on the centre, in which what changes is the number of SiH₃ groups on the centre", "Si(OH)–SiH₃, with SiH₃ or GeH₃ on the centre, in which what changes is the number of GeH₃ groups on the centre", "M(OH) with three M′H₃ groups, one of which leaves, in which what changes is the elements M and M′", "Si(SiH₃)(OH)R–SiH₃, in which what changes is the group R on the centre", "Si(SiH₃)₂(OH)–SiH₃ with each etchant"], "structures_ang": {"the separate cluster": ["O 1.769 0.957 -0.796", "Si 0.400 0.199 -0.180", "Si 0.738 -2.098 -0.523", "Si 0.139 0.630 2.121", "Si -1.545 0.896 -1.312", "H 1.812 1.925 -0.749", "H 1.955 -2.570 0.191", "H -0.440 -2.839 0.001", "H 0.890 -2.403 -1.970", "H 1.317 0.153 2.893", "H -0.026 2.088 2.373", "H -1.073 -0.075 2.619", "H -1.761 2.358 -1.143", "H -2.724 0.178 -0.758", "H -1.449 0.602 -2.767"], "the reactants' complex": ["O 0.285 1.382 0.153", "Si 0.548 -0.115 -0.405", "Si 2.800 -0.794 -0.219", "Si -0.024 -0.365 -2.682", "Si -0.704 -1.767 0.733", "O -1.997 2.515 -0.143", "O -2.763 1.739 0.813", "O -0.658 1.738 2.590", "H -2.181 1.752 1.616", "H 3.264 -0.804 1.199", "H 2.991 -2.171 -0.757", "H 3.719 0.109 -0.970", "H 0.767 0.543 -3.562", "H -1.464 -0.062 -2.926", "H 0.221 -1.760 -3.148", "H -2.172 -1.612 0.523", "H -0.469 -1.722 2.205", "H -0.334 -3.135 0.268", "H -1.080 2.052 -0.125", "H -0.173 1.554 1.728", "H -0.576 0.924 3.110"], "saddle 1": ["O 0.534 2.065 0.020", "Si 0.808 0.427 -0.235", "Si 0.871 -0.861 1.718", "Si 3.011 0.478 -1.104", "Si -0.498 -0.567 -1.912", "O -1.501 0.362 0.693", "O -1.814 1.659 1.300", "O -3.755 -0.953 0.651", "H -0.318 2.211 0.491", "H 0.469 -0.031 2.888", "H -0.019 -2.051 1.646", "H 2.235 -1.391 2.038", "H 3.469 -0.914 -1.394", "H 3.137 1.238 -2.384", "H 4.012 1.067 -0.166", "H -1.375 0.456 -2.549", "H -1.363 -1.666 -1.405", "H 0.332 -1.157 -3.007", "H -1.604 1.521 2.240", "H -3.752 -1.444 -0.183", "H -2.877 -0.447 0.653"], "intermediate 1": ["O 0.244 1.802 -1.541", "Si 0.088 0.310 -0.518", "Si -2.275 0.434 -0.578", "Si 1.268 -1.003 -2.081", "Si 1.314 1.421 1.158", "O -0.216 -1.209 0.604", "O 1.045 -1.799 1.057", "O -1.509 -0.759 2.939", "H -0.100 1.715 -2.443", "H -2.745 1.644 0.160", "H -2.722 0.624 -1.991", "H -3.055 -0.718 -0.041", "H 0.755 -0.751 -3.462", "H 1.206 -2.480 -1.874", "H 2.718 -0.644 -2.127", "H 2.763 1.525 0.810", "H 1.248 0.792 2.508", "H 0.842 2.828 1.329", "H 1.074 -2.629 0.550", "H -1.023 -0.913 2.086", "H -0.919 -0.190 3.454"], "saddle 2": ["O 1.649 -0.302 -0.429", "Si -0.053 -0.266 -0.054", "Si -0.326 -1.667 1.815", "Si 0.133 1.926 0.887", "Si -2.458 0.091 -0.482", "O -0.466 -1.171 -1.527", "O 0.639 -1.997 -2.193", "O 2.842 1.867 -1.580", "H 2.422 1.085 -1.141", "H -1.458 -1.201 2.669", "H 0.868 -1.754 2.709", "H -0.650 -3.072 1.423", "H -0.229 3.005 -0.084", "H -0.823 2.084 2.025", "H 1.477 2.306 1.423", "H -2.758 0.849 -1.738", "H -3.330 -1.124 -0.537", "H -3.055 0.929 0.609", "H 0.421 -2.888 -1.865", "H 1.840 -1.023 -1.061", "H 3.315 2.322 -0.868"], "the products' complex": ["O 1.215 0.394 -0.512", "Si -0.037 0.420 0.610", "Si 1.011 -0.062 2.672", "Si -0.817 2.650 0.562", "Si 1.573 -0.378 -1.917", "O -1.185 -0.633 0.253", "O -2.539 -0.286 -1.994", "O -0.566 -3.203 0.230", "H 0.183 -3.276 -0.379", "H 0.042 -0.012 3.805", "H 1.614 -1.426 2.669", "H 2.104 0.901 2.992", "H 0.258 3.632 0.889", "H -1.345 3.012 -0.786", "H -1.920 2.873 1.541", "H 1.638 -1.848 -1.714", "H 2.893 0.109 -2.384", "H 0.550 -0.090 -2.955", "H -0.791 -2.223 0.234", "H -2.017 -0.413 -1.145", "H -1.863 -0.141 -2.673"], "saddle 3": ["O -1.043 1.060 -0.307", "Si 0.437 0.290 -0.432", "Si 2.137 1.616 0.517", "Si 0.870 0.047 -2.727", "Si 0.579 -1.836 0.564", "O -2.920 -1.143 -0.079", "O -2.204 -1.435 1.173", "O -1.915 0.831 2.175", "H -1.386 1.156 0.631", "H 1.945 1.774 1.985", "H 2.156 2.976 -0.089", "H 3.467 0.989 0.290", "H -0.188 -0.766 -3.387", "H 2.175 -0.640 -2.918", "H 0.932 1.367 -3.411", "H 2.026 -2.174 0.340", "H 0.396 -1.866 2.036", "H -0.180 -2.911 -0.120", "H -2.403 -0.396 -0.443", "H -2.099 -0.155 1.821", "H -2.781 1.214 2.381"], "intermediate 2": ["O -0.956 1.535 -0.486", "Si 0.334 0.455 -0.440", "Si 2.199 1.527 0.531", "Si 0.922 0.034 -2.675", "Si 0.091 -1.584 0.693", "O -2.602 -1.388 -0.129", "O -1.795 -1.358 1.084", "O -2.423 1.126 1.796", "H -1.516 1.526 0.329", "H 2.156 1.492 2.022", "H 2.262 2.964 0.135", "H 3.488 0.904 0.116", "H -0.225 -0.531 -3.441", "H 2.037 -0.951 -2.737", "H 1.372 1.258 -3.397", "H 1.637 -1.776 0.488", "H 0.177 -1.607 2.192", "H -0.268 -2.825 -0.067", "H -2.738 -2.341 -0.268", "H -1.944 1.378 2.600", "H -2.208 0.159 1.654"], "saddle 4": ["O -1.489 -1.798 -1.977", "Si -0.767 -0.643 -0.962", "Si -2.372 0.125 0.581", "Si -0.144 1.201 -2.287", "Si 1.027 -1.590 0.177", "O 1.955 1.255 0.298", "O 0.974 0.391 0.935", "O 1.613 0.483 3.496", "H -2.263 -1.517 -2.488", "H -3.742 0.093 -0.013", "H -2.110 1.526 1.010", "H -2.417 -0.718 1.809", "H 1.195 1.044 -2.919", "H -0.157 2.483 -1.536", "H -1.127 1.337 -3.404", "H 0.788 -1.945 1.605", "H 2.429 -1.212 -0.202", "H 1.048 -3.013 -0.400", "H 2.641 0.622 0.009", "H 1.361 0.460 2.523", "H 1.556 1.417 3.744"]}, "notes_on_the_results": {"doubts": ["For saddle 2: the surface is so flat that the vibrations don't confirm it as a saddle."]}, "run_times": ["search by a learned potential (OrbMol-v2) plus a model of solvation, 3 runs (15 to 21 atoms): 21 to 918 s each on 16 vCPUs (AMD EPYC).", "convergence of saddles, with the descents to their ends, by B3LYP-D4 in C-PCM water, in PySCF, 5 runs (21 atoms): 435 to 1,022 s each on 8 vCPUs (AMD EPYC).", "relaxation of the lowest candidates by B3LYP-D4 in C-PCM water, in PySCF, 5 runs (21 atoms): 26 to 351 s each on 8 vCPUs (AMD EPYC).", "vibrations by B3LYP-D4 in C-PCM water, in PySCF, 10 runs (15 to 21 atoms): 125 to 552 s each on 16 vCPUs (AMD EPYC, Intel Xeon).", "def2-TZVPD single points in PySCF, in four functionals in SMD water, and in ωB97M-V also in C-PCM and a vacuum, 14 runs (3 to 21 atoms): 18 to 614 s each on 4 vCPUs (AMD EPYC, Intel Xeon).", "relaxation of the lowest candidates by B3LYP-D4 in C-PCM water, in PySCF, 5 runs (3 to 16 atoms): 17 to 224 s each on 4 vCPUs (AMD EPYC).", "search by a learned potential (OrbMol-v2) plus a model of solvation, 3 runs (3 to 6 atoms): 10 to 418 s each on 4 vCPUs (AMD EPYC).", "vibrations by B3LYP-D4 in C-PCM water, in PySCF, 3 runs (3 to 6 atoms): 7 to 28 s each on 4 vCPUs (AMD EPYC)."]}